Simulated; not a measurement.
{"material": "Fd-3m Si(110) on Pnma GeSe(001)", "family": "junctions of semiconductors and insulators", "design": {"substrate": "GeSe", "film": "Si", "fit": 1}, "method": "One abrupt interface between two stoichiometric slabs in vacuum, at 0 K, with the film strained to the substrate. Indices are on the axes of each space group's standard setting. Each crystal was relaxed beforehand in r²SCAN+rVV10 in VASP. The learned potential PET-MAD ranked its faces and endings, and with D3 chose the arrangement, and but for magnetic metals and some other magnets set the film's thinning and inner displacements and each slab's far face, which DFT holds as they are. r²SCAN+rVV10 in our DFT code (PAW, 480 eV, dipole correction) relaxed up to 6 Å on each side of the interface, and the same atoms of each slab alone, for up to three pairs of endings. The values are those of the pair with the highest work of separation less the cost of its two cuts, which is the potential's less what the bare slabs gain in DFT. Band edges are those of the unstrained bulk crystals in HSE06, plus any spin–orbit shift from r²SCAN in VASP, lined up by the atoms' potentials in each slab's middle, and followed to the interface along any field there.", "check_against_measurements": {"summary": "The valence offsets were compared with published measurements on 103 pairs, whatever face was measured, and the conduction offsets on 40, many of them derived from measured gaps. They were 0.91 and 0.93 eV off (root mean square). Half of the valence offsets were within 0.38 eV, but 19 missed by over 1 eV, and the worst by 3.9 eV. Sorted afterwards, those with a face that is said to be made neutral by a partly filled plane, or with a warning of a field, did no better than predicting no change, and those with a gap of over 6 eV were about 1.2 eV off. The work and the dipole are unchecked. About a fifth of the library was added after this comparison: most of its magnets, ordered alloys and semimetals, every crystal of over 24 atoms, and those with Pr, Nd or a noble gas.", "properties": {"valence offset": {"bar": "missed, with a mean error in a change of 0.92 eV, against a bar of 0.35 and 1.76 for predicting no change", "least_change_taken_as_resolved": "0.95 eV"}, "conduction offset": {"bar": "missed, with a mean error in a change of 0.70 eV, against a bar of 0.35 and 1.42 for predicting no change", "least_change_taken_as_resolved": "0.95 eV"}}}, "known_limit": "Our DFT code often warns that a k-mesh, which is shifted off Γ, lacks the crystal's symmetry. For 107 bulk crystals with that warning, the HSE06 gaps were within 0.1 eV of VASP's. Its effect on the slabs is untested.", "warnings": ["Nothing tests how far the two crystals would react in time, or whether this interface could be grown. Other faces, endings or oxygen contents can give very different values."], "caution": "Some of these results are doubtful; see the notes after them.", "substrate": {"formula": "GeSe", "space_group": "Pnma", "lattice_lengths_A": [10.904, 3.785, 4.571], "face": "(001)", "cells_in_the_ending": 1, "outer_planes_before_relaxing": "Ge, Se₂ at 1.8 Å, Ge at 2.3 Å", "on_the_relaxed_bare_face": "each element's outermost atom lies at a depth of 0.0 Å for Ge and 1.2 Å for Se", "hse06_gap_eV": 1.33, "r2scan_rvv10_gap_without_spin_orbit_coupling_eV": 1.04, "spin_orbit_coupling_included": true, "bare_ionisation_energy_eV": 4.86, "bare_electron_affinity_eV": 3.53}, "film": {"formula": "Si", "space_group": "Fd-3m", "lattice_lengths_A": [5.431, 5.431, 5.431], "face": "(110)", "cells_in_the_ending": 1, "outer_planes_before_relaxing": "Si₂, Si₂ at 1.9 Å", "note": "The lattice lengths are the unstrained crystal's, and the bare levels the strained film's.", "hse06_gap_eV": 1.12, "r2scan_rvv10_gap_without_spin_orbit_coupling_eV": 0.72, "spin_orbit_coupling_included": false, "bare_ionisation_energy_eV": 5.46, "bare_electron_affinity_eV": 4.35}, "fit": "2 cells of Si(110) on 1 of GeSe(001), with [1-10] along [010], in 41.3 Å² and 92 atoms; the film is strained by +0.4% and −1.4% in the plane and +0.2% along its normal", "values": {"valence_offset_eV": 0.07, "conduction_offset_eV": -0.15, "work_of_separation_J_per_m2": 1.35, "shortest_distance_across_A": 2.35, "interface_dipole_eV": 0.67, "alignment": "between types I and II, as the two valence edges are nearly level"}, "standard_errors": {}, "definitions": {"valence_offset_eV": "The film's valence edge less the substrate's.", "conduction_offset_eV": "The film's conduction edge less the substrate's.", "work_of_separation_J_per_m2": "The energy to part the interface into two relaxed slabs, with the film still strained.", "shortest_distance_across_A": "The shortest distance between an atom of the substrate and one of the film.", "interface_dipole_eV": "How far joining raises the film's levels against the substrate's, from where a common vacuum level puts them."}, "search": ["the learned potential PET-MAD, with D3's dispersion, relaxed 32 placings, and has a work of separation of 1.35 J/m² for this one", "GeSe ends, before relaxing and in one cell of its face, in Ge, Se₂ at 1.8 Å, Ge at 2.3 Å", "Si ends, before relaxing and in one cell of its face, in Si₂, Si₂ at 1.9 Å", "the far face of Si, away from the interface, is capped with hydrogen, which the count of atoms includes"], "other_endings": [], "bonding": "shortest distance across 2.35 Å (Si–Se, the film's atom first); contacts within 1.17 times their covalent radii and 0.7 Å of both atoms' shortest: Si–Se 2.4 per nm² at 2.35 Å, Si–Ge 4.8 per nm² at 2.49 Å", "structure": {"cell_A": [[3.785, 0.0, 0.0], [0.0, 10.904, 0.0], [0.0, 0.0, 60.48]], "symbols": "Ge Se Se Ge Ge Se Se Ge Ge Se Se Ge Ge Se Se Ge Ge Se Se Ge Ge Se Se Ge Ge Se Se Ge Ge Se Se Ge Ge Se Se Ge Ge Se Se Ge Si Si Si Si Si Si Si Si Si Si Si Si Si Si Si Si Si Si Si Si Si Si Si Si H H Si Si Si Si Si Si Si Si Si Si Si Si Si Si Si Si Si Si Si Si Si Si Si Si H H", "substrate_atoms": 40, "positions_from_the_learned_potential_A": [[2.84, 0.51, 6.86], [0.95, 1.53, 8.22], [2.84, 9.2, 8.14], [0.94, 4.1, 8.68], [0.94, 9.58, 9.82], [2.84, 3.81, 10.35], [0.95, 7.09, 10.43], [2.84, 1.29, 11.0], [2.84, 6.82, 12.13], [0.95, 1.61, 12.69], [2.84, 9.29, 12.79], [0.95, 4.11, 13.27], [0.95, 9.56, 14.5], [2.84, 3.84, 14.98], [0.95, 7.06, 15.08], [2.84, 1.34, 15.56], [2.84, 6.8, 16.78], [0.95, 1.61, 17.26], [2.84, 9.29, 17.37], [0.95, 4.11, 17.85], [0.95, 9.56, 19.07], [2.84, 3.84, 19.55], [0.95, 7.06, 19.65], [2.84, 1.34, 20.13], [2.84, 6.8, 21.35], [0.95, 1.61, 21.83], [2.84, 9.29, 21.94], [0.95, 4.11, 22.42], [0.95, 9.56, 23.64], [2.84, 3.84, 24.12], [0.95, 7.1, 24.27], [2.84, 1.31, 24.56], [2.85, 6.49, 25.86], [0.95, 1.1, 26.22], [2.85, 8.96, 27.29], [0.95, 2.41, 28.41], [0.95, 8.25, 28.71], [2.85, 0.88, 29.33], [0.96, 5.88, 28.25], [2.87, 4.95, 29.82], [0.95, 9.88, 52.4], [2.84, 0.33, 52.4], [2.84, 7.14, 50.5], [0.95, 8.52, 50.5], [0.94, 9.87, 48.58], [2.84, 0.33, 48.59], [2.83, 7.14, 46.67], [0.94, 8.51, 46.67], [0.94, 9.86, 44.74], [2.84, 0.33, 44.74], [2.83, 7.14, 42.82], [0.94, 8.51, 42.82], [0.94, 9.86, 40.89], [2.84, 0.33, 40.9], [2.83, 7.14, 38.97], [0.94, 8.51, 38.97], [0.94, 9.86, 37.05], [2.84, 0.33, 37.05], [2.84, 7.21, 35.19], [0.94, 8.57, 35.07], [0.95, 9.85, 33.03], [2.84, 0.34, 33.09], [2.85, 6.91, 31.35], [0.96, 8.26, 31.21], [0.95, 9.01, 53.62], [2.84, 1.2, 53.62], [0.95, 4.43, 52.4], [2.84, 5.78, 52.4], [2.84, 1.69, 50.5], [0.95, 3.06, 50.5], [0.94, 4.42, 48.58], [2.84, 5.79, 48.59], [2.83, 1.68, 46.67], [0.94, 3.06, 46.67], [0.94, 4.41, 44.74], [2.84, 5.78, 44.74], [2.83, 1.68, 42.82], [0.94, 3.06, 42.82], [0.94, 4.41, 40.89], [2.84, 5.78, 40.9], [2.83, 1.68, 38.97], [0.94, 3.06, 38.97], [0.94, 4.41, 37.05], [2.84, 5.78, 37.05], [2.84, 1.63, 35.1], [0.95, 3.0, 35.16], [0.95, 4.44, 33.33], [2.84, 5.79, 33.38], [2.84, 1.98, 31.4], [0.94, 3.36, 31.28], [0.95, 3.56, 53.62], [2.84, 6.65, 53.62]], "relaxed_positions_A": [[2.84, 0.51, 6.86], [0.95, 1.53, 8.22], [2.84, 9.2, 8.14], [0.94, 4.1, 8.68], [0.94, 9.58, 9.82], [2.84, 3.81, 10.35], [0.95, 7.09, 10.43], [2.84, 1.29, 11.0], [2.84, 6.82, 12.13], [0.95, 1.61, 12.69], [2.84, 9.29, 12.79], [0.95, 4.11, 13.27], [0.95, 9.56, 14.5], [2.84, 3.84, 14.98], [0.95, 7.06, 15.08], [2.84, 1.34, 15.56], [2.84, 6.8, 16.78], [0.95, 1.61, 17.26], [2.84, 9.29, 17.37], [0.95, 4.11, 17.85], [0.95, 9.56, 19.07], [2.84, 3.84, 19.55], [0.95, 7.06, 19.65], [2.84, 1.34, 20.13], [2.84, 6.8, 21.35], [0.95, 1.61, 21.83], [2.84, 9.29, 21.94], [0.95, 4.11, 22.42], [0.95, 9.56, 23.64], [2.84, 3.84, 24.12], [0.95, 7.13, 24.28], [2.84, 1.31, 24.55], [2.85, 6.56, 25.92], [0.95, 1.13, 26.21], [2.84, 8.97, 27.28], [0.95, 2.46, 28.42], [0.95, 8.24, 28.71], [2.84, 0.88, 29.31], [0.95, 5.9, 28.21], [2.87, 4.87, 29.77], [0.96, 9.86, 52.41], [2.85, 0.31, 52.41], [2.85, 7.12, 50.51], [0.96, 8.49, 50.51], [0.95, 9.84, 48.59], [2.84, 0.31, 48.59], [2.84, 7.11, 46.67], [0.95, 8.49, 46.67], [0.95, 9.84, 44.75], [2.84, 0.31, 44.75], [2.84, 7.11, 42.82], [0.95, 8.49, 42.82], [0.95, 9.84, 40.9], [2.84, 0.31, 40.9], [2.84, 7.11, 38.97], [0.95, 8.49, 38.98], [0.95, 9.84, 37.05], [2.84, 0.31, 37.05], [2.84, 7.18, 35.17], [0.95, 8.55, 35.06], [0.95, 9.83, 33.02], [2.84, 0.31, 33.09], [2.85, 6.83, 31.3], [0.95, 8.21, 31.21], [0.96, 8.99, 53.62], [2.85, 1.18, 53.63], [0.96, 4.41, 52.41], [2.85, 5.76, 52.41], [2.85, 1.67, 50.51], [0.96, 3.04, 50.51], [0.95, 4.39, 48.59], [2.84, 5.76, 48.59], [2.84, 1.66, 46.67], [0.95, 3.04, 46.67], [0.95, 4.39, 44.75], [2.84, 5.76, 44.75], [2.84, 1.66, 42.82], [0.95, 3.04, 42.82], [0.95, 4.39, 40.9], [2.84, 5.76, 40.9], [2.84, 1.66, 38.97], [0.95, 3.04, 38.98], [0.95, 4.39, 37.05], [2.84, 5.76, 37.05], [2.84, 1.6, 35.1], [0.95, 2.98, 35.16], [0.95, 4.4, 33.32], [2.84, 5.75, 33.36], [2.84, 1.95, 31.4], [0.94, 3.34, 31.26], [0.96, 3.54, 53.62], [2.85, 6.63, 53.63]], "largest_force_eV_per_A": 0.052}, "notes_on_the_results": {"warnings": ["Alone, the slab of Si has states deep in its gap, as a face that isn't fully reconstructed does. Its bare levels, the dipole and the work may therefore be far from a real surface's, and so may the line-up where the crystals hardly bond.", "The joined cell has rearranged, moving an atom of Se in GeSe by 3.0 Å, and another search could end elsewhere.", "The calculated cell of GeSe differs in shape from its measured one by over 5%, so the fit and the strains may not be the real crystal's."]}, "run_times": ["structure search with the learned potential PET-MAD and D3 (92 atoms): 204 s on 16 vCPUs (AMD EPYC).", "r²SCAN+rVV10 potentials and edges of a bulk crystal in our DFT code, 2 runs (2 to 8 atoms): 5 to 7 s each on 16 vCPUs (AMD EPYC, Intel Xeon).", "HSE06 band edges of a bulk crystal in our DFT code, 2 runs (2 to 8 atoms): 6 to 10 s each on 16 vCPUs (AMD EPYC, Intel Xeon).", "r²SCAN+rVV10 relaxation of a slab in our DFT code, 3 runs (40 to 92 atoms): 31 to 179 s each on 16 vCPUs (AMD EPYC).", "r²SCAN+rVV10 single point of a slab in our DFT code, 3 runs (40 to 92 atoms): 12 to 68 s each on 16 vCPUs (AMD EPYC)."]}